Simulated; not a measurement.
{"formula": "C22H36MnN6O12", "space_group": "P-1", "property": "band gap and magnetic moments under pressure", "method": {"name": "r²SCAN+rVV10, from cells of slightly less and more volume with the shape and atoms relaxed, at 0 K", "program": "dft", "known_error": "In our tests of r²SCAN on nine mostly stiff crystals without moments, the gap's dE/d ln V was on average 1.0 eV from the measured one and its dE/dP 7 meV per GPa, though a soft crystal's error per GPa can be many times that, and those tests say nothing of a magnet's slopes."}, "notes": ["Its molecules, chains or layers are only weakly bound to one another, so the modulus, and any slope per GPa, is rough.", "The remaining notes are on the crystal's structure and ground state.", "Without a U, the gap in r²SCAN+rVV10 of a compound with moments on an open d shell can be several times too narrow.", "r²SCAN+rVV10 can choose the wrong magnetic order, or give one to a crystal that really has none."], "caution": "The crystal's structure or ground state is in some doubt; see the notes after the results.", "values": {"gap_slope_with_pressure_meV_per_GPa": -228, "gap_slope_with_log_volume_eV": 3.6, "least_direct_gap_slope_with_log_volume_eV": 3.66, "log_moment_slope_with_log_volume": 0.0, "hydrostatic_bulk_modulus_GPa": 15.8}, "structure": {"cell": {"a": 7.107, "b": 9.348, "c": 10.967, "alpha": 75.06, "beta": 84.69, "gamma": 68.15}, "sites": [["N", "2i", 0.1483, 0.7436, 0.0454], ["N", "2i", 0.3137, 0.486, 0.1025], ["N", "2i", 0.3805, 0.0186, 0.6282], ["H", "2i", 0.0135, 0.6468, 0.3359], ["H", "2i", 0.0636, 0.0955, 0.6286], ["H", "2i", 0.0996, 0.5657, 0.5609], ["H", "2i", 0.0721, 0.5941, 0.7751], ["H", "2i", 0.178, 0.1089, 0.4764], ["H", "2i", 0.2104, 0.7075, 0.4925], ["H", "2i", 0.1913, 0.9205, 0.5761], ["H", "2i", 0.1971, 0.4553, 0.364], ["H", "2i", 0.2778, 0.7629, 0.2536], ["H", "2i", 0.3183, 0.1025, 0.9334], ["H", "2i", 0.3231, 0.24, 0.6678], ["H", "2i", 0.3603, 0.5039, 0.5293], ["H", "2i", 0.4037, 0.9161, 0.9531], ["H", "2i", 0.4066, 0.3774, 0.1595], ["H", "2i", 0.3806, 0.1133, 0.2519], ["H", "2i", 0.4265, 0.2203, 0.5155], ["H", "2i", 0.466, 0.5698, 0.2831], ["H", "2i", 0.4184, 0.8773, 0.3477], ["Mn", "1a", 0, 0, 0], ["C", "2i", 0.0146, 0.7822, 0.8383], ["C", "2i", 0.1324, 0.6773, 0.9508], ["C", "2i", 0.172, 0.5785, 0.3631], ["C", "2i", 0.1922, 0.0374, 0.5735], ["C", "2i", 0.2128, 0.5897, 0.4933], ["C", "2i", 0.2356, 0.5147, 0.9859], ["C", "2i", 0.259, 0.6251, 0.1358], ["C", "2i", 0.2622, 0.3876, 0.9217], ["C", "2i", 0.3057, 0.638, 0.2603], ["C", "2i", 0.4295, 0.1591, 0.615], ["C", "2i", 0.4862, 0.8832, 0.7074], ["O", "2i", -0.0083, 0.7194, 0.7505], ["O", "2i", 0.0633, 0.0729, 0.1696], ["O", "2i", 0.1795, 0.4291, 0.8144], ["O", "2i", 0.2882, 0.0122, 0.9201], ["O", "2i", 0.3622, 0.2472, 0.9782], ["O", "2i", 0.4442, 0.7612, 0.733]], "relaxed_in": "r²SCAN+rVV10", "starting_structure": "a measured one from the Crystallography Open Database"}, "ground_state": {"method": "r²SCAN+rVV10", "program": "dft", "energy_above_hull_meV_per_atom": 125, "band_gap_eV": 1.66, "magnetic_order": "ferromagnetic", "kind_of_order_is_decided_in_this_method": false}, "notes_on_the_results": {"notes": ["With 2% less and more volume (steps of 0.02 in ln V), and the shape and atoms relaxed, in the same magnetic order, the pressure changes by +0.35 and −0.28 GPa, which is a bulk modulus of 15.8 GPa. Each 1% of volume changes a by 0.56%, b by 0.16% and c by 0.31%, and the angles too.", "The r²SCAN+rVV10 gap changes by −73 meV when squeezed and by +72 meV when stretched, so dE/d ln V is 3.60 eV and dE/dP is −228.5 meV per GPa.", "The least direct gap changes by −74 meV when squeezed and by +73 meV when stretched, so its dE/d ln V is 3.66 eV and its dE/dP is −232.1 meV per GPa.", "The integral of the spin density's size, which is 0.07 μB per atom, changes by 0.00% when squeezed and by 0.00% when stretched, so d ln m/d ln V is 0.00. The net moment doesn't change.", "The remaining notes are on the crystal's structure and ground state.", "Its volume ends 8% smaller than in the measured structure from which it began. The calculation leaves out thermal and zero-point expansion.", "The magnetic order is undecided, since the lowest states are too close to rank with confidence. The spins lie 7.1 Å or more apart and hardly couple, so they would be paramagnetic at all but the lowest temperatures."]}, "run_times": {"this_property": ["r²SCAN+rVV10 relaxation in a fixed cell, 11 runs (77 atoms, 72 k-points, spin-polarised): from 2.2 min (1 step) to 11 min (9 steps) on 16 vCPUs (Intel Xeon), summing to 68 min.", "r²SCAN+rVV10 single point with band energies, 3 runs (77 atoms, 72 k-points, bands at 66 k-points, spin-polarised): 2.5 to 3.1 min each on 16 vCPUs (Intel Xeon), summing to 8.2 min.", "Together these used 20 vCPU-hours."]}}